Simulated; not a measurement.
{"formula": "LaYRhGe", "space_group": "Amm2", "property": "optical response and colour of a metal", "method": {"name": "r²SCAN", "program": "dft", "known_error": "In our tests on 21 metals, its reflectance near 633 nm missed the measured one by 4 percentage points in the median, but by 19 to 28 in copper, TiN and AuAl₂, and in an earlier test by 38 in VN."}, "notes": ["The spectrum is that of independent particles, without local fields or spin–orbit coupling. The free electrons' damping isn't calculated, but taken as 0.1 eV. The transitions between bands are smeared by 0.1 eV, and their lifetimes, which would smooth peaks and dips, are left out.", "A reflectance is a flat surface's at normal incidence, and the colour is that of its mirror reflection in daylight. They and ε are means over polarisations. The film is free-standing and has that mean ε, and the sunlight is AM1.5G. The sphere is far smaller than the wavelength, and a value for a range is a mean over photon energy.", "r²SCAN misplaces the f levels of La, so the transitions from or to them are unreliable.", "The lowest plasmon is taken as the first energy at which ε₁ rises through zero with an ε₂ under 2, or under 5 if that zero is sharp. The strongest peak of energy loss can lie far higher. Over 8 eV ε₁ often grazes zero, so the plasmon can be many eV wide, and another zero could have counted. Its energy hasn't been tested against measurement."], "structure": {"cell": {"a": 4.422, "b": 4.427, "c": 9.8}, "sites": [["La", "2a", 0, 0, 0], ["Y", "2b", 0.5, 0, 0.2911], ["Rh", "2a", 0, 0, 0.7411], ["Ge", "2b", 0.5, 0, 0.5953]], "relaxed_in": "r²SCAN", "starting_structure": "a calculated one from the Alexandria database"}, "values": {"unscreened_plasma_energy_of_free_electrons_eV": 2.82, "least_unscreened_plasma_energy_over_polarisations_eV": 2.32, "polarisation_of_plasmon_and_onset": "along b", "lowest_plasmon_eV": 12.36, "interband_onset_eV": null, "reflectance_percent": {"450 nm": 45, "550 nm": 46, "633 nm": 49, "650 nm": 50}, "permittivity_at_633_nm": {"ε1": 3.6, "ε2": 19}, "interband_ε2": {"0.5 eV": 17, "0.75 eV": 22, "1 eV": 21, "1.25 eV": 20, "1.5 eV": 19, "2 eV": 19, "3 eV": 12, "5 eV": 7.9}, "colour_CIELAB": {"L*": 74, "a*": 2, "b*": 2, "C*": 2}, "sunlight_absorbed_by_an_opaque_piece_percent": 51, "daylight_through_a_10_nm_film_percent": 27, "width_of_hyperbolic_range_eV": 0.0, "absorption_of_a_small_sphere_in_water_um2_per_um3": {"400 to 700 nm": 15, "700 to 1350 nm": 5.3}, "mean_interband_ε2_from_800_to_2500_nm": 20}, "ground_state": {"method": "r²SCAN", "program": "dft", "energy_above_hull_meV_per_atom": 56, "magnetic_order": "none"}, "notes_on_the_results": {"notes": ["The free electrons' plasma energy is 2.82 eV (2.8 along a, 3.3 along b and 2.3 along c). The plasmon is given for light polarised along b, where the crystal conducts best. That polarisation's ε₁ first rises through zero at 0.97 eV, but with an ε₂ of 22 that is too damped to count as a plasmon. The lowest zero that is sharp, or has little loss, is the plasmon at 12.36 eV.", "Up to 8 eV, the mean ε₂ of the transitions between bands has local peaks of 23 at 0.8 eV and 23 at 1.7 eV. For light polarised along b, the ε₂ of the transitions between bands is already over 1 at 0.3 eV, the lowest energy that is looked at, so no onset is given. A clear window, in which it stays under 1 just above the plasmon, is looked for only where the plasmon lies under 5 eV.", "At 633 nm, by axis, ε is 4.3 + 18i along a, 1.4 + 12i along b and 5.1 + 29i along c. Depending on the polarisation, it reflects 48% along a, 42% along b and 57% along c, a contrast of 15 points.", "The absorption of a small sphere of it in water has no strong, clear peak between 0.5 and 5 eV, but rises to 64 μm² per μm³ by 5 eV. The sphere's plasmon needs ε₁ near −3.5 and a small ε₂.", "From 2.50 eV to 3.50 eV, ε₁ is negative for one polarisation and positive for another, and that is the widest of several such stretches. But to count as hyperbolic it has to be larger in size than ε₂ in both, and no such range is 0.05 eV wide. Within that stretch it comes nearest at 3.28 eV, where ε is 3.5 + 8.6i along a, 3.5 + 9.2i along b and −3.6 + 13i along c."]}, "run_times": {"this_property": ["r²SCAN single point with independent-particle optics (4 atoms, 600 k-points, 300-point k-mesh for the optics, 78 bands, k·p interpolation between the k-points): 49 s on 4 vCPUs (AMD EPYC)."]}}